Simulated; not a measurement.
{"formula": "Ta5GaSn2", "space_group": "I4/mcm", "property": "plasma frequency and Fermi velocity", "method": {"name": "r²SCAN", "program": "The DFT code and BoltzTraP2 26.3.1", "known_error": "In our tests on 28 metals, its plasma frequencies missed the measured ones by 13% in the median and were mostly too high, most of all in the magnets Fe and FeSn, at 1.7 and 2.6 times the measured."}, "notes": ["BoltzTraP2 interpolated the bands from 468 irreducible k-points. The sums over the Fermi surface are at 300 K, without spin–orbit coupling. The plasma frequency is Drude's, unscreened. All electrons are taken to have one mean free path λ, which isn't calculated. Correlations that make electrons heavier are left out.", "The remaining notes are on the crystal's structure and ground state.", "r²SCAN puts grey tin, the reference for Sn, about 0.1 eV per atom too far below white tin, the metal (against the real difference in Mehl et al., arXiv:2010.07168). So a metal's formation energy can be about 0.1 eV too high for each Sn atom, as our fit to measured intermetallics also finds, with a wide scatter. That changes its energy above the hull only where elemental Sn is a competing phase."], "values": {"plasma_frequency_eV": 3.06, "rms_fermi_velocity_1e5_m_per_s": 3.48, "resistivity_times_mean_free_path_1e-16_ohm_m2": 20.3, "lowest_plasma_frequency_eV": 2.51, "highest_plasma_frequency_eV": 3.92, "resistivity_times_mean_free_path_along_best_axis_1e-16_ohm_m2": 13.5, "resistivity_times_mean_free_path_along_worst_axis_1e-16_ohm_m2": 27.2}, "structure": {"cell": {"a": 10.58, "c": 5.173}, "sites": [["Ta", "4b", 0, 0.5, 0.25], ["Ta", "16k", 0.0708, 0.2183, 0], ["Ga", "4a", 0, 0, 0.25], ["Sn", "8h", 0.1689, 0.6689, 0]], "relaxed_in": "r²SCAN", "starting_structure": "a calculated one, made by putting other elements into a structure from the Materials Project or the Crystallography Open Database and relaxing it with the learned potential PET-OMat"}, "ground_state": {"method": "r²SCAN", "program": "dft", "energy_above_hull_meV_per_atom": 21, "magnetic_order": "none"}, "notes_on_the_results": {"notes": ["The plasma frequency is 2.51 eV in the ab plane and 3.92 along c, with a root mean square of 3.06. On their own k-mesh, these sums have 0.53 states per eV and atom at the Fermi level.", "The resistivity times λ is 27.2 × 10⁻¹⁶ Ω m² in the ab plane and 13.5 along c, with a harmonic mean of 20.3."]}, "run_times": {"this_property": ["r²SCAN single point with band energies, 7 runs (16 atoms, 160 k-points): from 12 s (bands at 42 k-points) to 45 s (bands at 320 k-points) on 16 vCPUs (AMD EPYC), summing to 3.7 min.", "BoltzTraP2, band interpolation and Boltzmann transport, 4 runs (16 atoms): from 3 s (7 bands, 42 irreducible k-points) to 4 s (8 bands, 468 irreducible k-points) on 4 vCPUs (AMD EPYC), summing to 13 s.", "Together these used 60 vCPU-minutes."]}}